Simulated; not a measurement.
{"formula": "Ti6Pt7Al16", "space_group": "Fm-3m", "property": "optical response and colour of a metal", "method": {"name": "r²SCAN", "program": "dft", "known_error": "In our tests on 21 metals, its reflectance near 633 nm missed the measured one by 4 percentage points in the median, but by 19 to 28 in copper, TiN and AuAl₂, and in an earlier test by 38 in VN."}, "notes": ["The spectrum is that of independent particles, without local fields or spin–orbit coupling. The free electrons' damping isn't calculated, but taken as 0.1 eV. The transitions between bands are smeared by 0.1 eV, and their lifetimes, which would smooth peaks and dips, are left out.", "A reflectance is a flat surface's at normal incidence, and the colour is that of its mirror reflection in daylight. They and ε are means over polarisations. The film is free-standing and has that mean ε, and the sunlight is AM1.5G. The sphere is far smaller than the wavelength, and a value for a range is a mean over photon energy. The dip is the lowest clear local minimum from 390 to 750 nm, and its place is only rough.", "The lowest plasmon is taken as the first energy at which ε₁ rises through zero with an ε₂ under 2, or under 5 if that zero is sharp. The strongest peak of energy loss can lie far higher. Over 8 eV ε₁ often grazes zero, so the plasmon can be many eV wide, and another zero could have counted. Its energy hasn't been tested against measurement."], "structure": {"cell": {"a": 12.159}, "sites": [["Ti", "24e", 0.3269, 0, 0], ["Pt", "4a", 0, 0, 0], ["Pt", "24d", 0, 0.25, 0.25], ["Al", "32f", 0.1201, 0.1201, 0.1201], ["Al", "32f", 0.3389, 0.3389, 0.3389]], "relaxed_in": "r²SCAN", "starting_structure": "a calculated one from the Materials Project"}, "values": {"unscreened_plasma_energy_of_free_electrons_eV": 2.67, "lowest_plasmon_eV": 17.61, "interband_onset_eV": null, "reflectance_percent": {"450 nm": 48, "550 nm": 55, "633 nm": 55, "650 nm": 54}, "permittivity_at_633_nm": {"ε1": 7.7, "ε2": 27}, "dip_in_reflectance": {"wavelength_nm": 720, "reflectance_percent": 48}, "interband_ε2": {"0.5 eV": 34, "0.75 eV": 32, "1 eV": 26, "1.25 eV": 25, "1.5 eV": 22, "2 eV": 26, "3 eV": 14, "5 eV": 9.3}, "colour_CIELAB": {"L*": 78, "a*": 0, "b*": 6, "C*": 6}, "sunlight_absorbed_by_an_opaque_piece_percent": 47, "daylight_through_a_10_nm_film_percent": 20, "absorption_of_a_small_sphere_in_water_um2_per_um3": {"400 to 700 nm": 13, "700 to 1350 nm": 4.9}, "mean_interband_ε2_from_800_to_2500_nm": 28}, "ground_state": {"method": "r²SCAN", "program": "dft", "energy_above_hull_meV_per_atom": 0, "magnetic_order": "none"}, "notes_on_the_results": {"notes": ["The DFT code found the electrons' ground state again for the spectrum, with its own PAW datasets, at the structure that an earlier build had relaxed. The spectrum's ε₁ includes, at each photon energy, the part from the empty bands above those that are summed, and from the atoms' cores where their datasets allow that.", "The mean ε₁ first rises through zero at 0.53 eV, but with an ε₂ of 39 that is too damped to count as a plasmon. The lowest zero that is sharp, or has little loss, is the plasmon at 17.61 eV.", "Up to 8 eV, the mean ε₂ of the transitions between bands has a local peak of 26 at 2.0 eV. It is already over 1 at 0.3 eV, the lowest energy that is looked at, so no onset is given. A clear window, in which it stays under 1 just above the plasmon, is looked for only where the plasmon lies under 5 eV.", "The absorption of a small sphere of it in water has no strong, clear peak between 0.5 and 5 eV, but rises to 50 μm² per μm³ by 5 eV. The sphere's plasmon needs ε₁ near −3.5 and a small ε₂."]}, "run_times": {"this_property": ["r²SCAN single point with independent-particle optics (29 atoms, 5×5×5 k-mesh, 201 empty bands, k·p interpolation between the k-points): 46 s on 16 vCPUs (Intel Xeon)."]}}